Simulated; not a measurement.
{"formula": "Mg4CdTe5", "space_group": "P3m1", "property": "Seebeck coefficient against doping and temperature", "of": {"carriers": "holes"}, "method": {"name": "Boltzmann equation at a constant relaxation time, on r²SCAN's bands with spin–orbit coupling and without rVV10", "program": "The DFT code and BoltzTraP2 26.3.1", "known_error": "In our only tests with gaps over 1 eV in r²SCAN, on three oxides and TiCoSb, whose gaps reach 2.2 eV, it fell short of all 14 measured coefficients, typically by a third. Our checks add no k-points between the lines that a note describes, so a value can occasionally be off by several times what they show, above all where many bands cross near an edge, as in a supercell."}, "notes": ["Each mass is that of one parabolic band with as many holes and the same conductivity or Seebeck coefficient.", "While one sign of carrier conducts, the coefficient depends on how the relaxation time changes with energy, and not on its length. The second set of values has scattering in proportion to the density of states, which in doped crystals missed measurements by more, nearly always falling short, and sometimes had the wrong sign.", "Doping only moves the Fermi level in the static crystal's bands, which is crude at 10²¹ per cm³. Phonon drag and polarons are left out, and whether the crystal can be so doped or so heated isn't calculated.", "The remaining notes are on the crystal's structure and ground state.", "The gap in r²SCAN+rVV10 is typically 20 to 30% too narrow, by our tests.", "With spin–orbit coupling a gap in r²SCAN+rVV10 is usually too narrow, so it needn't be nearer the real one than the gap without."], "caution": "Some of these results are doubtful; see the notes after them.", "structure": {"cell": {"a": 4.57, "c": 37.234}, "sites": [["Mg", "1a", 0, 0, 0], ["Mg", "1a", 0, 0, 0.199], ["Mg", "1a", 0, 0, 0.3981], ["Mg", "1a", 0, 0, 0.5997], ["Mg", "1a", 0, 0, 0.8012], ["Mg", "1b", "1/3", "2/3", 0.0995], ["Mg", "1b", "1/3", "2/3", 0.2986], ["Mg", "1b", "1/3", "2/3", 0.9005], ["Cd", "1b", "1/3", "2/3", 0.498], ["Cd", "1b", "1/3", "2/3", 0.6995], ["Te", "1a", 0, 0, 0.124], ["Te", "1a", 0, 0, 0.323], ["Te", "1a", 0, 0, 0.5247], ["Te", "1a", 0, 0, 0.7261], ["Te", "1a", 0, 0, 0.925], ["Te", "1b", "1/3", "2/3", 0.0245], ["Te", "1b", "1/3", "2/3", 0.2235], ["Te", "1b", "1/3", "2/3", 0.4221], ["Te", "1b", "1/3", "2/3", 0.6236], ["Te", "1b", "1/3", "2/3", 0.8254]], "relaxed_in": "r²SCAN+rVV10", "starting_structure": "a calculated one from the Alexandria database"}, "values": {"net_doping_per_cm3": [1e+18, 1e+19, 1e+20, 1e+21], "seebeck_coefficient_microvolt_per_K": {"300 K": [359, 170, 62, 26], "600 K": [467, 275, 127, 55], "900 K": [546, 351, 182, 85]}, "seebeck_coefficient_with_scattering_by_density_of_states_microvolt_per_K": {"300 K": [323, 125, 6, -11], "600 K": [397, 201, 44, -4], "900 K": [457, 261, 89, 7]}, "seebeck_coefficient_by_axis_microvolt_per_K": {"a": {"300 K": [359, 170, 62, 25], "600 K": [467, 275, 127, 54], "900 K": [545, 350, 182, 84]}, "c": {"300 K": [null, null, 312, null], "600 K": [null, null, null, null], "900 K": [null, null, null, null]}}, "conductivity_over_relaxation_time_1e18_per_ohm_m_s": {"300 K": [0.053, 0.49, 2.9, 16], "600 K": [0.038, 0.36, 2.7, 16], "900 K": [0.029, 0.28, 2.4, 16]}, "conductivity_over_relaxation_time_by_axis_1e18_per_ohm_m_s": {"a": {"300 K": [0.08, 0.73, 4.4, 24], "600 K": [0.056, 0.54, 4.0, 24], "900 K": [0.044, 0.42, 3.6, 24]}, "c": {"300 K": [null, null, 0.019, null], "600 K": [null, null, null, null], "900 K": [null, null, null, null]}}, "undoped_seebeck_coefficient_microvolt_per_K": {"900 K": -599}, "undoped_seebeck_coefficient_with_scattering_by_density_of_states_microvolt_per_K": {"900 K": -991}, "undoped_seebeck_coefficient_by_axis_microvolt_per_K": {"a": {"900 K": -598}, "c": {"900 K": null}}, "undoped_conductivity_over_relaxation_time_1e18_per_ohm_m_s": {"900 K": 1.6e-05}, "undoped_conductivity_over_relaxation_time_by_axis_1e18_per_ohm_m_s": {"a": {"900 K": 2.4e-05}, "c": {"900 K": null}}, "undoped_carriers_of_each_sign_per_cm3": {"900 K": 130000000000000.0}, "fermi_level_below_the_valence_band_top_eV": {"300 K": [-0.06, 0.02, 0.14, 0.47], "600 K": [-0.17, -0.04, 0.12, 0.45], "900 K": [-0.31, -0.13, 0.08, 0.43]}, "conductivity_mass_in_electron_masses": {"300 K": [0.53, 0.58, 0.97, 1.7], "600 K": [0.75, 0.79, 1.1, 1.7], "900 K": [0.97, 0.99, 1.2, 1.8]}, "seebeck_mass_in_electron_masses": {"300 K": [0.35, 0.34, 0.46, 0.86], "600 K": [0.41, 0.42, 0.52, 0.92], "900 K": [0.5, 0.51, 0.59, 0.99]}, "highest_power_factor_over_relaxation_time_1e10_W_per_m_K2_s": {"300 K": 1.5, "600 K": 4.8, "900 K": 11}, "doping_at_that_power_factor_per_cm3": {"300 K": 3e+20, "600 K": 1e+21, "900 K": 1e+21}, "seebeck_coefficient_at_that_power_factor_microvolt_per_K": {"300 K": 49, "600 K": 55, "900 K": 85}, "with_a_coefficient_of_at_least_100_microvolt_per_K": {"highest_power_factor_over_relaxation_time_1e10_W_per_m_K2_s": {"300 K": 1.4, "600 K": 4.6, "900 K": 10}, "doping_at_that_power_factor_per_cm3": {"300 K": 1e+19, "600 K": 2e+20, "900 K": 5e+20}, "seebeck_coefficient_at_that_power_factor_microvolt_per_K": {"300 K": 156, "600 K": 100, "900 K": 101}}, "gap_of_these_bands_eV": 1.91}, "ground_state": {"method": "r²SCAN+rVV10", "program": "dft", "energy_above_hull_meV_per_atom": 1, "magnetic_order": "none"}, "notes_on_the_results": {"notes": ["The bands have a gap of 1.91 eV, against a gap of 2.16 eV without spin–orbit coupling.", "The sums count the calculated bands' states within 1.2 eV of the band edges, with BoltzTraP2's limit on the Fermi function's argument (fd._FD_XMAX) set to 60. For the second set, our script finds the mean squared velocity at each energy in bins of 0.005 meV, on up to eight randomly shifted k-meshes.", "BoltzTraP2 interpolated the bands from 127 k-points that symmetry leaves distinct, and misses further points near the edges by about 1 meV. The crystal's lattice planes lie up to 37.2 Å apart, so each k-point near a band edge was put on a line of 16 across the zone, at right angles to those planes. As a check, the sums were repeated with lines of half as many, and with a Fourier series that is smoother from one line to the next, each time with other random shifts. That changes the given tables of Seebeck coefficients and conductivities by 5% or less, with a coefficient's size taken as at least 86 μV/K and at most 500. Any that it changes by over 5%, or doesn't give, is null, as is an axis's coefficient wherever its conductivity is. So is any mass or power factor that rests on one, or itself changes by over 10%, or whose best doping isn't settled.", "The undoped values hang on the gap, and the coefficient above all on the assumption that electrons and holes have the same relaxation time. At 900 K they hold only for a perfect crystal, since a real one's defects can outnumber so few carriers. At 300 and 600 K so few carriers cross the gap that they aren't given.", "The values without an axis are for grains of all orientations side by side. It can conduct under 5% as well along c as it does at best, so the coefficient there is of little use.", "The highest power factor is sought among the dopings of 10¹⁷ to 10²¹ per cm³ that give the coefficient the carriers' own sign, and leave the Fermi level within 0.5 eV of the gap. At 600 and 900 K it is still rising at one of those limits. At 300, 600 and 900 K its coefficient is under 100 μV/K in size, so the carriers' own conduction of heat would leave a poor thermoelectric.", "The remaining notes are on the crystal's structure and ground state.", "The ground state's band edges weren't searched for again with spin–orbit coupling, so its gap with that may be too wide."]}, "run_times": {"this_property": ["r²SCAN single point, 2 runs (20 atoms): 17 s (25 k-points) and 31 s (64 k-points) on 4 vCPUs (AMD EPYC).", "r²SCAN single point with band energies (20 atoms, 25 k-points, bands at 26 k-points): 19 s on 16 vCPUs (AMD EPYC).", "r²SCAN single point with band energies (20 atoms, 25 k-points, bands at 6 k-points): 27 s on 4 vCPUs (AMD EPYC).", "r²SCAN+SOC single point with band energies, 4 runs (20 atoms, 25 k-points): from 27 s (bands at 5 k-points) to 63 s (bands at 31 k-points) on 16 vCPUs (AMD EPYC), summing to 2.7 min.", "r²SCAN+SOC single point with band energies (20 atoms, 25 k-points, bands at 105 k-points): 7.7 min on 16 vCPUs (Intel Xeon).", "BoltzTraP2, band interpolation and Boltzmann transport, 3 runs (20 atoms, 46 bands): from 57 s (67 irreducible k-points) to 4.1 min (127 irreducible k-points) on 4 vCPUs (AMD EPYC), summing to 8.1 min.", "Together these used 3.5 vCPU-hours."]}}